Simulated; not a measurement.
{"formula": "NaPdAlF6", "space_group": "P-31c", "property": "magnetic ground state among collinear orders", "method": {"name": "r²SCAN", "program": "dft", "known_error": "On insulators without a U in our tests, it told rightly whether a magnet has a net moment or is an antiferromagnet in 124 of 135, missed measured ordered moments by 0.4 μB on average, and gave an order to 9 of 22 that really have none. Its competing phases and elements may have used any of our builds. Put on one zero, their energies agreed within 0.13 meV per atom in nine of ten, but about one magnetic run in fifty ended in another state."}, "notes": ["The moments are spins alone, and a site's is that within a sphere whose radius is about 0.4 of its atom's shortest bond."], "caution": "Some of these results are doubtful; see the notes after them.", "values": {"magnetic_order": "ferromagnetic", "kind_of_order_is_decided_in_this_method": false, "net_moment_μB_per_formula_unit": 2.0, "magnetisation_T": 0.21, "site_moments_μB": {"Pd": 1.43, "F": 0.07}, "list_of_orders": [{"order": "spins opposed in 2/3 of the Pd–Pd pairs at 5.32 Å and 1/3 at 5.56 Å", "energy_meV_per_magnetic_atom": -0.1}, {"order": "spins opposed in 2/3 of the Pd–Pd pairs at 5.32 Å and half at 5.56 Å", "energy_meV_per_magnetic_atom": -0.1}, {"order": "spins opposed in 2/3 of the Pd–Pd pairs at 5.32 Å and 2/3 at 5.56 Å", "energy_meV_per_magnetic_atom": -0.1}, {"order": "parallel spins", "energy_meV_per_magnetic_atom": 0}]}, "structure": {"cell": {"a": 5.323, "c": 9.26}, "sites": [["Na", "2b", 0, 0, 0], ["Pd", "2c", "1/3", "2/3", 0.25], ["Al", "2d", "2/3", "1/3", 0.25], ["F", "12i", 0.0514, 0.385, 0.6394]], "relaxed_in": "r²SCAN", "starting_structure": "a calculated one from the Alexandria database"}, "ground_state": {"method": "r²SCAN", "program": "dft", "energy_above_hull_meV_per_atom": 28}, "notes_on_the_results": {"notes": ["By their coarse meshes of k-points, the list's energies can be several meV off.", "The lowest orders that were compared lie within 1 meV per magnetic atom of each other, so in this method the crystal would order only below about 10 K, if at all, unless other pairs of spins couple more strongly.", "The magnetic order is undecided, since the lowest states are too close to rank with confidence. One of them has opposed spins and no net moment, and the values are for another.", "This is the lowest state found from seven collinear starts. The list's distances and energies, per Pd, are from rougher runs with fewer k-points, on the structure relaxed from parallel spins. The differences below zero are too small for those runs to tell, and the lowest had no final run. In the rougher runs, an opposed order at −0.1 meV per Pd has a gap in r²SCAN that is 0.06 eV wider than parallel spins'. The list leaves out further states, from 0.0 up.", "Without a U, the gap in r²SCAN of a compound with moments on an open d shell can be several times too narrow."]}}